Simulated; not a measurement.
{"formula": "Sb2O2(Se2O5)(SeO3)2", "space_group": "Pc", "property": "refractive index and optical absorption", "method": {"name": "r²SCAN by independent particles, moved to HSE06's gap, without excitons, local fields, phonons or spin–orbit coupling", "program": "dft", "known_error": "In our tests on 54 crystals with direct gaps over 1.2 eV, it missed the refractive index measured below the gap by 3% on average, while Abbe numbers were about a quarter too high, and absorption near the edge was often only half the measured."}, "notes": ["If p, d or f levels of Sb form a band edge, spin–orbit coupling mixes them, which can brighten a weak or forbidden transition, though not one that parity forbids, and can shrink the spread between polarisations.", "The onsets share the error of HSE06's gap. In our tests on 31 oxides and halides of Zn, Cd, Ga, In, Ge, Sn or Sb, HSE06's gap was nearly always narrower than the measured one, by 0.55 eV on average.", "Coordinates of k are in the reciprocal axes of the conventional cell.", "The remaining notes are on the crystal's structure and ground state.", "The gap in r²SCAN is typically 20 to 30% too narrow, by our tests."], "values": {"refractive_index_at_long_wavelengths": 1.94, "electronic_permittivity": 3.78, "refractive_index_at_589_nm": 1.99, "refractive_index_at_589_nm_by_polarisation": {"at 8° from c": 1.97, "along b": 1.97, "nearly perpendicular to the bc plane": 2.04}, "birefringence_at_long_wavelengths": 0.062, "birefringence_at_589_nm": 0.071, "abbe_number": 27, "onset_of_direct_absorption_at_1_per_μm_eV": 4.36, "onset_above_band_gap_eV": 0.66, "onset_of_direct_absorption_at_10_per_μm_eV": 4.61, "direct_absorption_at_589_nm_per_μm": 0, "efficiency_of_an_ideal_solar_cell_0.5_μm_thick_by_direct_absorption_percent": 0.1}, "structure": {"cell": {"a": 11.117, "b": 6.852, "c": 7.29, "beta": 105.65}, "sites": [["Sb", "2a", 0, 0.0002, 0], ["Sb", "2a", 0.3522, 0.4981, 0.9351], ["Se", "2a", 0.0196, 0.4277, 0.7643], ["Se", "2a", 0.333, 0.0709, 0.1725], ["Se", "2a", 0.6673, 0.4346, 0.1372], ["Se", "2a", 0.688, 0.0177, 0.5036], ["O", "2a", 0.0012, 0.0938, 0.2495], ["O", "2a", 0.0347, 0.2784, 0.5817], ["O", "2a", 0.1709, 0.4452, 0.897], ["O", "2a", 0.1817, 0.0543, 0.0385], ["O", "2a", 0.319, 0.2222, 0.3541], ["O", "2a", 0.3479, 0.4064, 0.6833], ["O", "2a", 0.387, 0.2183, 0.0212], ["O", "2a", 0.5338, 0.4543, 0.4876], ["O", "2a", 0.5806, 0.0766, 0.3119], ["O", "2a", 0.6826, 0.2475, 0.9682], ["O", "2a", 0.7693, 0.4134, 0.5959], ["O", "2a", 0.8184, 0.0507, 0.4122], ["O", "2a", 0.9672, 0.2797, 0.9156]], "relaxed_in": "r²SCAN", "starting_structure": "a guess, made by putting other elements into another crystal's structure, and relaxing or resizing it with learned potentials"}, "ground_state": {"method": "r²SCAN", "program": "dft", "energy_above_hull_meV_per_atom": 0, "magnetic_order": "none"}, "notes_on_the_results": {"notes": ["Every transition is moved up by 0.90 eV, which makes the least direct gap 3.70 eV, as in HSE06. That is also its band gap.", "The transition across r²SCAN's least direct gap, at the zone-boundary point k = (0.5, 0.5, 0), is weak: its Kane energy 2|p|²/m is 0.03 eV, as a mean over polarisations. That is summed over the 2 transitions within about 0.03 eV of the lowest. The first transition at that point whose mean Kane energy is 1 eV or more lies 1.13 eV higher.", "Direct absorption that is under 1 per μm, but can still matter in a thick piece, begins at the least direct gap of 3.70 eV.", "Some polarisation reaches 1 per μm at 4.04 eV, and at 4.41 eV all of them do, a spread of 0.37 eV. The first polarisation lies along b and the last at 19° from c, 90° apart. In between, the strongest absorption falls back to 0.79 per μm, at 4.28 eV.", "Up to 11 eV, the mean ε₂, smoothed by 0.1 eV, has a peak of 4.1 at 7.2 eV."]}, "run_times": {"this_property": ["HSE06 single point with band energies (38 atoms, 24 k-points, bands at 4 k-points): 55 s on 32 vCPUs (AMD EPYC).", "r²SCAN single point with independent-particle optics (38 atoms, 36 k-points, 18-point k-mesh for the optics, 286 bands, k·p interpolation between the k-points): 43 s on 16 vCPUs (AMD EPYC).", "r²SCAN single point with independent-particle optics (38 atoms, 36 k-points, 1 k-point for the optics, 60 empty bands): 31 s on 16 vCPUs (AMD EPYC).", "Together these used 49 vCPU-minutes."]}}